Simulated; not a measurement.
{"formula": "Pr3Au3Sb4", "space_group": "I-43d", "property": "lattice thermal conductivity", "of": {"temperature_K": 300}, "method": {"name": "the phonons' Boltzmann equation with three-phonon, four-phonon and isotope scattering, and wave-like tunnelling between branches, on forces from r²SCAN+rVV10", "program": "Our DFT code, phono3py 4.13 and FourPhonon 1.3, with our own scripts for the force constants", "known_error": "In our test of r²SCAN near 300 K on 44 crystals that are bonded in three dimensions, it lay typically 13% above single crystals' measured values and 50% above polycrystals', and one in ten was off by a factor of 2."}, "notes": ["The crystal is taken as perfectly ordered, and any mixing of its elements on one kind of site, as in a solid solution, would usually lower the conductivity, and greatly if their masses differ widely.", "The conductivity is a mean over directions, for the perfect lattice as it is at 0 K, whether or not that survives to this temperature.", "The force constants were fitted to the forces in 50 randomly displaced supercells, with Born charges found by perturbation theory in our DFT code with r²SCAN.", "The strongest bonds set the cubic forces' share, which says little of a loosely held atom.", "The carriers' medians are weighted by the heat that each mode carries, and that of the free path needn't be the product of the other two. These medians follow whichever modes still carry the heat, so more scattering can raise them.", "Branches are counted from the lowest at each wavevector.", "The phonons' mesh has 343 wavevectors, and a listed mode's share of the heat is that of all its equivalent wavevectors together. The modes nearest Γ also stand for the longer waves that the mesh misses, so their shares, and those of the lowest frequencies, depend on the mesh.", "Tunnelling between branches is in the conductivity, and is left out of the shares of the heat and of the medians.", "The 4f levels of Pr, which scatter phonons and hold heat in a real crystal, are left out.", "Wavevectors q are in the reciprocal axes of the conventional cell.", "Our tests of these vibrations against measurement had no crystal with a partly filled 4f shell in the core.", "The values leave out spin–orbit coupling.", "The remaining notes are on the crystal's structure and ground state.", "Pr is calculated as trivalent, with its 4f electrons held in the core, so their moment and levels are left out. Its PAW file is pslibrary's, regenerated with an added f projector that was set by agreement with VASP.", "Without spin–orbit coupling, a narrow gap in r²SCAN+rVV10 of a compound of Sb, Te, Hg or Tl can be too wide as well as too narrow.", "With spin–orbit coupling a gap in r²SCAN+rVV10 is usually too narrow, so it needn't be nearer the real one than the gap without.", "The ground state's values with spin–orbit coupling are our DFT code's without it, plus the changes that VASP finds in r²SCAN, since our DFT code can't add it with our PAW files that hold 4f electrons in the core."], "caution": "The crystal's structure or ground state is in some doubt; see the notes after the results.", "structure": {"cell": {"a": 10.079}, "sites": [["Pr", "12a", 0.375, 0, 0.25], ["Au", "12b", 0.875, 0, 0.25], ["Sb", "16c", 0.0852, 0.0852, 0.0852]], "relaxed_in": "r²SCAN+rVV10", "starting_structure": "a calculated one from the Materials Project"}, "values": {"conductivity_W_per_m_K": 1.7, "isotopically_pure_conductivity_W_per_m_K": 1.8, "conductivity_in_100_nm_grains_W_per_m_K": 1.1, "frequency_below_which_heat_is_carried_in_100_nm_grains_cm-1": {"50%": 35, "90%": 94}, "percent_of_heat_by_the_lowest_three_branches_in_100_nm_grains": 76, "lattice_thermal_diffusivity_mm2_per_s": 1.1, "isochoric_heat_capacity_MJ_per_m3_K": 1.58, "heat_carriers": {"median_free_path_nm": 57, "median_speed_km_per_s": 2.0, "median_lifetime_ps": 24, "percent_of_heat_capacity_that_carries_half_the_heat": 0.39}, "frequency_below_which_heat_is_carried_cm-1": {"50%": 29, "90%": 65}, "percent_of_heat_by_frequency_cm-1": {"0 to 20": 17, "20 to 40": 55, "40 to 60": 17, "60 to 80": 4, "80 to 100": 2, "100 to 120": 2, "over 120": 3}, "percent_of_heat_by_branch": {"1": 28, "2": 23, "3": 33, "4": 1, "5": 0, "6": 0, "7 to 60": 14}, "modes_that_carry_the_most_heat": [{"branch": 3, "at": "q = (1/7, 1/7, 0)", "equivalent_wavevectors": 12, "frequency_cm-1": 26, "speed_km_per_s": 3.7, "lifetime_ps": 36, "percent_of_heat": 15.5}, {"branch": 1, "at": "q = (1/7, 1/7, 0)", "equivalent_wavevectors": 12, "frequency_cm-1": 14, "speed_km_per_s": 2.0, "lifetime_ps": 75, "percent_of_heat": 9.3}, {"branch": 3, "at": "q = (2/7, 1/7, 1/7)", "equivalent_wavevectors": 24, "frequency_cm-1": 43, "speed_km_per_s": 3.2, "lifetime_ps": 18, "percent_of_heat": 8.8}, {"branch": 2, "at": "q = (1/7, 1/7, 0)", "equivalent_wavevectors": 12, "frequency_cm-1": 15, "speed_km_per_s": 2.1, "lifetime_ps": 55, "percent_of_heat": 7.8}, {"branch": 3, "at": "q = (2/7, 0, 0)", "equivalent_wavevectors": 6, "frequency_cm-1": 35, "speed_km_per_s": 3.5, "lifetime_ps": 41, "percent_of_heat": 6.5}, {"branch": 1, "at": "q = (2/7, 1/7, 1/7)", "equivalent_wavevectors": 24, "frequency_cm-1": 23, "speed_km_per_s": 1.9, "lifetime_ps": 30, "percent_of_heat": 4.9}, {"branch": 2, "at": "q = (2/7, 1/7, 1/7)", "equivalent_wavevectors": 24, "frequency_cm-1": 24, "speed_km_per_s": 1.9, "lifetime_ps": 25, "percent_of_heat": 4.0}, {"branch": 1, "at": "q = (3/7, 2/7, 1/7)", "equivalent_wavevectors": 48, "frequency_cm-1": 33, "speed_km_per_s": 1.5, "lifetime_ps": 18, "percent_of_heat": 3.2}], "heat_capacity_weighted_anharmonic_linewidth_percent_of_frequency": 1.4, "cubic_forces_at_classical_thermal_displacements_percent_of_harmonic": 19, "four_phonon_percent_of_heat_carrying_phonons_scattering": 4, "tunnelling_percent_of_conductivity": 8}, "ground_state": {"method": "r²SCAN+rVV10", "program": "our DFT code", "energy_above_hull_meV_per_atom": 0, "magnetic_order_without_4f_moments": "none"}, "notes_on_the_results": {"notes": ["The conductivity would be 4% higher without four-phonon scattering, and unchanged in the relaxation-time approximation.", "Our own correction for the longest sound waves, which phono3py's mesh samples poorly, gives 17% of the conductivity.", "The grains' walls are taken to scatter every phonon. The conductivity in grains includes 0.14 W/(m K) of tunnelling, which was calculated again with the walls' scattering added to the modes' widths.", "Tunnelling isn't calculated again for the mean values without four-phonon scattering and with one isotope of each element, but is held at 0.14 W/(m K).", "By the fitted force constants, the lowest optical mode at Γ is 51 cm⁻¹, with 62% of its kinetic energy on Au and 28% on Pr; and the lowest mode of the waves that double the cell, at N, is 41 cm⁻¹, moving the atoms mostly across the wavevector, with 49% of its kinetic energy on Au, 29% on Pr and 22% on Sb. A mode can be low because its atoms are heavy, so these shares needn't show which atom is held most loosely.", "A separate calculation of its harmonic spectrum, by frozen waves, found no imaginary mode at its own wavevectors.", "The remaining notes are on the crystal's structure and ground state.", "The ground state's band edges weren't searched for again with spin–orbit coupling, so its gap with that may be too wide."]}, "run_times": {"this_property": ["Drawing of randomly displaced supercells: 1 s on 4 vCPUs (Intel Xeon).", "Our DFT code, r²SCAN+rVV10 single point, 54 runs: from 15 s (60 atoms, 4 k-points) to 2.2 min (100 atoms, 12 k-points) on 16 vCPUs (AMD EPYC), summing to 33 min.", "Our DFT code, r²SCAN DFPT permittivity and Born charges with their ground state (20 atoms, 4×4×4 k-mesh, 8×8×8 k-mesh for the field's response in a reduced basis): 7.4 min on 16 vCPUs (AMD EPYC).", "phono3py and FourPhonon, phonon Boltzmann transport with three-phonon scattering and randomly sampled four-phonon processes, after a fit of force constants to given forces (20 atoms, 343 three-phonon q-points): 92 s on 16 vCPUs (AMD EPYC).", "Together these used 11 vCPU-hours."]}}